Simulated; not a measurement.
{"material": "amorphous La₅₈Si₂₄Hf₁₈ oxide", "family": "amorphous high-κ oxides", "design": {"base": "La", "second": "Hf", "second_percent": 18, "third": "Si", "third_percent": 24, "fourth": null, "fourth_percent": 0, "nitrogen": 0}, "nominal_atomic_percent": {"Hf": 6.64, "La": 21.4, "O": 63.1, "Si": 8.86}, "method": "One cell of this glass, which learned potentials quenched from the melt and DFT then relaxed. One cell's values scatter about the glass's. Springs kept the hot anions from pairing. So fast a quench leaves more disorder than a real glass has, and the composition may really crystallise or unmix. VASP then calculated the cells in r²SCAN+rVV10 at one k-point, without spin. A cell counts as relaxed if no force is over 0.15 eV/Å. A learned potential proposes how the ions follow a strain or a field, and directions in which it slides are pinned. That can leave one cell's modulus a fifth too high. The moduli are Voigt's averages, an upper bound. Neighbours are counted within 1.32 times the cation's usual distance to its three nearest anions, and their means are over the cations. The mean bond length averages each kind of bond's median. The formation energy is from the elements' crystals and molecules, whose runs had their own cutoff and k-meshes, with no correction. The electrons' responses are plain r²SCAN's. The spectrum is of independent electrons on a finer mesh, with the empty bands raised by HSE06's shift. Tauc's line is fitted where α is 30,000 to 200,000 per cm, and no gap is given where it ends well below the cells' lowest transitions. The index is at 633 nm, from ε∞ in a finite field, with that spectrum's dispersion.", "check_against_measurements": {"summary": "Against measurements on dense films and bulk glasses of oxides and oxynitrides, this method's mean error, and its root-mean-square error in a change, were: density 1% low and 5% (45 cases); Young's modulus 18% low and 21% (29 cases); index 1% high and 3% (34 cases); dielectric constant κ 3% low and 37% (76 cases); Tauc gap 13% low and 23% (31 cases, and 1 with no value). Over amorphous materials of all sorts, they were 1% high and 2% for 50 bond lengths, and 1% high and 13% for 53 coordination numbers. No formation energy or thermal conductivity was compared.", "properties": {"density": {"bar": "met", "least_change_taken_as_resolved": "12%"}, "Young's modulus": {"bar": "missed, with an error in a change of 21% (23% among films), against a bar of 11% and 64% for predicting no change", "least_change_taken_as_resolved": "26%"}, "refractive index": {"bar": "missed, with an error in a change of 4.1% among films, against a bar of 3.5% and 19% for predicting no change", "least_change_taken_as_resolved": "7%"}, "dielectric constant κ": {"bar": "missed, with an error in a change of 37% (45% among films), against a bar of 15% and 90% for predicting no change", "least_change_taken_as_resolved": "57%"}, "Tauc gap": {"bar": "missed, with an error in a change of 23%, against a bar of 9% and 39% for predicting no change", "least_change_taken_as_resolved": "26%"}, "mean bond length": {"bar": "missed, with an error in a change of 2.7% among films, against a bar of 2% and 22% for predicting no change", "least_change_taken_as_resolved": "4%"}, "mean coordination number": {"bar": "missed, with an error in a change of 13% (15% among films), against a bar of 10% and 69% for predicting no change", "least_change_taken_as_resolved": "17%"}}}, "known_limit": "In the comparison with measurements, five of nine films with much La or Zr had a calculated κ of 1.6 to 1.8 times the measured one, though two of LaLuO₃ had a third too little. So a rise in κ that comes from adding either may not be real.", "atoms_in_the_cell": {"Hf": 6, "La": 22, "O": 63, "Si": 9}, "density_g_per_cm3": 5.82, "youngs_modulus_gpa": 81.594, "mean_coordination": 6.0, "mean_bond_length_angstrom": 2.295, "formation_energy_ev_per_atom": -3.585, "static_dielectric_constant": 17.103, "refractive_index": 1.923, "tauc_gap_ev": 5.661, "bulk_modulus_gpa": 81.549, "shear_modulus_gpa": 30.6, "electronic_dielectric_constant": 3.607, "hse06_gap_between_levels_at_gamma_ev": 5.102, "failures": [], "structure_from_the_learned_potential": {"cubic_cell_side_angstrom": 11.559, "positions_angstrom": {"Hf": [[9.112, 3.316, 8.699], [1.514, 6.257, 3.159], [11.32, 11.173, 2.747], [2.829, 0.703, 2.759], [3.539, 3.051, 11.23], [11.014, 5.705, 11.394]], "La": [[3.625, 9.117, 9.166], [8.383, 10.309, 4.366], [8.831, 8.543, 0.858], [3.987, 8.939, 3.969], [1.79, 0.107, 10.983], [9.891, 6.353, 8.122], [0.982, 3.159, 8.316], [5.693, 4.009, 8.035], [9.154, 6.296, 3.758], [5.563, 10.526, 0.873], [3.566, 4.021, 4.848], [0.188, 8.538, 5.734], [6.791, 7.274, 6.555], [8.023, 2.362, 3.511], [7.87, 4.467, 0.314], [4.786, 6.837, 1.036], [11.414, 3.063, 4.736], [7.989, 10.293, 8.329], [2.851, 5.865, 9.513], [2.015, 0.419, 6.124], [1.358, 8.613, 0.701], [9.105, 0.48, 0.35]], "O": [[3.571, 3.579, 9.274], [7.817, 7.634, 8.901], [9.421, 6.184, 1.008], [11.477, 1.183, 0.651], [2.674, 7.781, 2.434], [0.912, 9.709, 9.953], [2.404, 7.481, 7.682], [2.349, 6.739, 5.125], [6.375, 5.828, 10.539], [5.562, 1.49, 8.661], [1.677, 10.86, 1.831], [11.173, 3.853, 0.627], [3.027, 1.689, 1.11], [9.596, 0.558, 2.781], [6.521, 0.744, 4.61], [9.471, 4.873, 10.083], [8.063, 2.367, 1.172], [0.642, 5.316, 9.659], [4.288, 11.001, 2.844], [3.092, 7.611, 10.905], [5.873, 3.636, 3.546], [10.898, 8.547, 8.113], [10.587, 3.979, 7.469], [1.067, 0.98, 3.861], [7.768, 10.531, 1.39], [6.846, 5.86, 4.678], [4.48, 5.843, 3.359], [1.879, 2.959, 6.221], [3.522, 10.33, 11.162], [10.859, 10.037, 4.25], [11.472, 6.995, 3.942], [4.634, 0.28, 6.454], [5.361, 2.752, 6.133], [7.274, 9.387, 6.25], [9.363, 7.046, 6.058], [7.334, 2.895, 9.811], [1.514, 2.567, 10.688], [0.775, 6.374, 1.228], [1.611, 4.321, 3.584], [5.3, 2.047, 11.206], [9.601, 1.616, 5.358], [9.638, 4.002, 3.729], [10.879, 7.737, 10.647], [3.819, 1.56, 4.444], [5.474, 10.449, 8.522], [9.737, 10.046, 10.03], [6.315, 8.42, 10.988], [3.131, 0.179, 8.534], [8.61, 8.426, 3.12], [3.918, 5.436, 6.902], [4.517, 7.903, 6.061], [7.875, 4.649, 7.77], [10.616, 2.37, 10.003], [2.086, 9.895, 5.351], [11.505, 1.119, 7.115], [6.778, 5.676, 2.06], [5.241, 7.282, 8.746], [10.794, 9.901, 1.251], [8.916, 1.402, 7.942], [5.421, 8.659, 2.182], [7.147, 0.236, 10.409], [9.552, 10.835, 6.629], [3.575, 4.854, 0.213]], "Si": [[9.915, 0.85, 6.749], [5.228, 1.346, 5.315], [11.532, 2.558, 11.352], [3.301, 6.905, 6.447], [10.99, 9.071, 9.643], [6.004, 5.24, 3.43], [6.482, 7.288, 9.82], [4.701, 0.22, 8.087], [6.393, 1.603, 10.111]]}}, "structure_relaxed_by_dft": {"cubic_cell_side_angstrom": 11.541, "positions_angstrom": {"Hf": [[9.16, 3.226, 8.672], [1.475, 6.228, 3.203], [11.31, 11.229, 2.676], [2.83, 0.735, 2.763], [3.536, 3.077, 11.241], [10.984, 5.676, 11.38]], "La": [[3.524, 9.148, 9.068], [8.33, 10.32, 4.191], [8.767, 8.5, 0.804], [3.879, 8.936, 3.991], [1.817, 0.1, 10.988], [9.838, 6.288, 8.088], [1.051, 3.143, 8.353], [5.743, 3.996, 8.056], [9.165, 6.286, 3.739], [5.526, 10.53, 0.926], [3.591, 4.072, 4.866], [11.492, 8.673, 5.77], [6.747, 7.324, 6.496], [8.049, 2.386, 3.484], [7.797, 4.449, 0.232], [4.732, 6.857, 1.063], [11.422, 3.079, 4.802], [7.985, 10.286, 8.248], [2.891, 5.884, 9.53], [2.074, 0.453, 6.099], [1.301, 8.587, 0.721], [9.078, 0.461, 0.341]], "O": [[3.538, 3.59, 9.291], [7.765, 7.591, 8.831], [9.347, 6.161, 0.954], [11.471, 1.166, 0.72], [2.629, 7.741, 2.453], [0.851, 9.729, 9.958], [2.376, 7.402, 7.67], [2.457, 6.572, 5.105], [6.266, 5.71, 10.322], [5.548, 1.494, 8.659], [1.707, 10.826, 1.846], [11.154, 3.842, 0.658], [3.106, 1.621, 1.072], [9.558, 0.602, 2.74], [6.536, 0.783, 4.557], [9.481, 4.814, 10.047], [8.068, 2.386, 1.13], [0.671, 5.291, 9.682], [4.276, 11.007, 2.921], [3.039, 7.642, 10.911], [5.905, 3.636, 3.526], [10.846, 8.494, 8.141], [10.631, 3.931, 7.446], [1.068, 1.012, 3.84], [7.724, 10.527, 1.474], [6.867, 5.885, 4.633], [4.5, 5.845, 3.341], [1.929, 3.0, 6.251], [3.571, 10.338, 11.092], [10.782, 10.054, 4.131], [11.456, 6.946, 4.091], [4.654, 0.313, 6.417], [5.401, 2.779, 6.119], [7.255, 9.427, 6.158], [9.3, 7.09, 6.053], [7.406, 2.82, 9.765], [1.52, 2.556, 10.734], [0.669, 6.383, 1.303], [1.622, 4.284, 3.579], [5.345, 2.174, 11.188], [9.62, 1.551, 5.342], [9.646, 4.009, 3.787], [10.838, 7.717, 10.669], [3.829, 1.612, 4.422], [5.457, 10.424, 8.478], [9.635, 9.992, 10.021], [6.436, 8.263, 11.08], [3.118, 0.197, 8.485], [8.585, 8.383, 3.067], [4.074, 5.471, 6.92], [4.467, 7.976, 6.08], [7.924, 4.563, 7.741], [10.601, 2.306, 10.031], [2.005, 9.882, 5.418], [0.008, 1.095, 7.098], [6.76, 5.675, 1.995], [5.165, 7.433, 8.776], [10.751, 9.94, 1.199], [8.954, 1.286, 7.921], [5.355, 8.67, 2.224], [7.076, 0.196, 10.435], [9.68, 10.713, 6.596], [3.542, 4.876, 0.276]], "Si": [[9.974, 0.768, 6.716], [5.249, 1.389, 5.281], [11.517, 2.537, 11.383], [3.324, 6.88, 6.451], [10.926, 9.047, 9.661], [6.024, 5.242, 3.39], [6.445, 7.256, 9.784], [4.701, 0.228, 8.054], [6.389, 1.596, 10.106]]}}, "run_times": ["melt and quench on the learned potential PET-MAD-S 1.6 (with VASP's single points, to correct its pressure), 6 runs (100 to 103 atoms): 6,574 to 8,392 s each on 4 vCPUs (AMD EPYC).", "r²SCAN+rVV10 relaxation in VASP, 6 runs (100 to 103 atoms): 349 to 3,306 s each on 16 vCPUs (AMD EPYC, Intel Xeon).", "r²SCAN response to a field in VASP, 4 runs (100 to 103 atoms): 1,968 to 4,030 s each on 16 vCPUs (AMD EPYC, Intel Xeon).", "r²SCAN+rVV10 force constants in VASP, 4 runs (100 to 103 atoms): 858 to 2,227 s each on 16 vCPUs (AMD EPYC, Intel Xeon).", "r²SCAN+rVV10 elastic constants in VASP, 6 runs (100 to 103 atoms): 1,365 to 3,761 s each on 16 vCPUs (AMD EPYC).", "HSE06 levels in VASP, 4 runs (100 to 103 atoms): 308 to 550 s each on 16 vCPUs (AMD EPYC, Intel Xeon).", "r²SCAN optical spectrum in VASP, 4 runs (100 to 103 atoms): 916 to 1,964 s each on 16 vCPUs (AMD EPYC, Intel Xeon)."]}